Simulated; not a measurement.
{"material": "amorphous SiO₂/largely crystalline HfO₂ with an oxide layer of Ge, at 10.9×10¹⁴ cations/cm²", "family": "thinner and thicker dipole layers between amorphous silica and largely crystalline hafnia", "design": {"dopant": "Ge", "codopant": null, "share": 50, "cations": 12}, "added_cations_1e14_per_cm2": {"Ge": 10.88}, "method": "Learned potentials made this structure. NEP89 quenched the two films, and PET-MAD relaxed them, and then, with every mass set to 25 u, melted the middle of the stack at 5000 K, held it at 3200 K for 4.5 ps, cooled it to 1400 K in 9 ps and then to 100 K, and relaxed it. r²SCAN at 500 eV (PAW, Γ point, dipole correction) then relaxed it for up to 12 steps, towards 0.12 eV/Å. Atoms tagged 0 stayed where the potentials put them, and those tagged 2 moved as one body. The undoped stacks' and crystalline oxides' values were calculated beforehand in the DFT code, with the same PAW files. A threshold shift is the vacuum step of a blank, which is the same stack with a layer of HfO₂, less this stack's. The blank's layer has as many cations as this one. What HSE06 adds to the blank is taken from a blank with eight. No cell was tested for whether bonds still join the silica to the hafnia.", "check_against_measurements": "At this dose the method failed its check. With La, Al and Y, mean shifts from the blank were 0.37 V off, where predicting no shift gives 0.29, though the three came out in the measured order. From the stack with no layer, which wasn't the check's zero, they were 0.20 V off. The measured values were interpolated or scaled from other doses, and the other elements and quantities are unchecked at this one. No measured shift was compared for Ge.", "limits": "There is no silicon channel, gate metal or fixed charge, and the layer was put at the interface by hand. The potentials have no explicit long-range electrostatics. PET-MAD's energies favour large dipoles more than r²SCAN's do, so it probably exaggerates differences between layers. The slab's free faces can set its gap. The melt's height is fixed by an assumed volume for each oxide, which the added thickness mostly repeats.", "note": "This is one small glass. Its step scatters from glass to glass by 0.6 to 1.2 V, depending on the layer, so only the mean of many is a prediction. A state's shares are as the DFT code divides it among the atoms, and another division would give other shares.", "zero_of_the_shifts": "The blank only adds HfO₂ to HfO₂, which should shift nothing, yet its vacuum step lies 0.41 ± 0.05 V from that of the stack with no layer, for an unknown cause. So the zero of these shifts is unsure by about that much, and those from the blank were mostly more negative than the measured ones. This layer's mean shift is negative from the blank and positive from the stack with no layer, so the calculation doesn't show which way it moves a threshold.", "threshold_shift_of_all_cells_V": {"mean": -0.323, "standard_error": 0.074, "cells": 127, "mean_from_the_stack_with_no_layer": 0.088}, "r2SCAN": {"vacuum_step_hafnia_less_silica_eV": -1.595, "slab_gap_eV": 3.835, "highest_filled_state_shares": {"O": 0.95, "Si": 0.0, "Hf": 0.04, "Ge": 0.01}, "lowest_empty_state_shares": {"O": 0.6, "Si": 0.02, "Hf": 0.07, "Ge": 0.31}, "threshold_shift_V": -0.492, "largest_force_left_eV_per_angstrom": 0.105, "dopants": {"Ge": {"effective_coordination_number": 4.19, "oxygen_bond_angstrom": 1.778, "share_of_its_oxygens_on_Si": 0.18, "share_of_its_oxygens_on_Hf": 0.64}}, "Si_O_Si_bridges": 44, "oxygens_on_one_Si": 8, "O_O_bonds": 0}, "structure_from_the_learned_potentials": {"cell_angstrom": [10.5, 10.5, 30.0], "elements": "O O Si O Si O O O O O Si Si O O O O O O O Si O O Si O O O O O Si O O O O Si O Si O Si O O Si O O O Si O O O Si O Si Si Si Si Si O O O O O O O O O Si Si Si Si O Si O Si O O O Hf O O O O O O O Hf Hf O O O O O Hf Hf O O O O O O Hf Hf O O Hf O Hf O O Hf Hf O Hf Hf O O Hf O Hf O O Hf O O O O O O Hf O Hf O O Hf O O O Hf O Hf Hf O O Hf Hf O O O O Ge O O Ge O O O O O Ge Ge Ge O O O O Ge Ge Ge O O O Ge Ge Ge O O O O Ge O O O", "tags": "111011001000011111000100110010101011101010011011010000000011000001111111212212121112222111212211112111111221122112221222212122221122111211222112111111111111111111111111111111111111", "positions_angstrom": [[1.472, 3.089, 14.2], [0.02, 3.923, 9.399], [2.27, 0.444, 9.306], [2.556, 7.418, 8.51], [0.29, 2.601, 10.365], [2.07, 5.572, 13.917], [2.048, 0.667, 7.683], [3.734, 3.728, 5.75], [1.441, 9.601, 9.644], [0.396, 8.59, 7.466], [4.088, 7.032, 8.16], [5.14, 9.681, 6.631], [4.251, 5.845, 7.072], [2.567, 3.838, 11.879], [7.43, 3.19, 17.618], [8.095, 4.095, 12.18], [0.156, 7.433, 9.743], [0.88, 5.761, 11.474], [7.866, 5.01, 7.361], [4.957, 4.532, 6.434], [5.914, 10.472, 7.832], [8.285, 10.415, 8.979], [1.022, 4.642, 8.323], [4.654, 8.32, 7.37], [7.022, 1.697, 10.535], [6.224, 9.185, 9.997], [7.579, 8.41, 7.661], [7.849, 2.363, 8.1], [9.418, 3.58, 12.99], [9.134, 9.117, 5.589], [10.465, 2.962, 11.916], [1.551, 3.405, 7.412], [7.204, 4.396, 9.721], [1.189, 8.236, 8.814], [5.376, 0.254, 11.932], [10.239, 6.859, 11.192], [4.498, 8.326, 11.466], [7.139, 3.821, 8.18], [3.556, 6.056, 11.436], [9.204, 5.132, 5.218], [2.3, 5.182, 10.987], [6.347, 9.361, 5.555], [3.873, 10.435, 5.958], [2.257, 5.017, 9.361], [4.897, 9.742, 10.779], [7.524, 7.031, 5.474], [6.225, 6.04, 11.584], [1.678, 1.772, 10.067], [2.306, 0.413, 6.1], [3.782, 0.03, 9.856], [7.704, 5.474, 5.812], [7.001, 9.549, 8.656], [0.225, 5.644, 5.605], [2.143, 3.384, 5.87], [7.676, 8.526, 6.036], [5.615, 3.677, 7.651], [6.231, 4.824, 5.406], [2.024, 1.841, 5.366], [5.019, 6.698, 9.407], [9.635, 1.598, 9.976], [0.423, 7.21, 5.149], [0.58, 5.734, 7.199], [1.295, 9.807, 5.434], [1.266, 4.502, 5.041], [0.193, 8.676, 5.874], [4.901, 6.809, 11.018], [7.555, 5.191, 11.093], [8.17, 1.448, 9.414], [8.758, 6.268, 10.966], [6.626, 1.273, 12.056], [6.703, 8.578, 19.442], [2.566, 4.064, 13.494], [9.188, 6.871, 23.125], [1.706, 2.802, 19.694], [7.439, 9.624, 24.898], [5.691, 8.335, 24.518], [3.983, 0.366, 21.289], [2.193, 4.352, 22.935], [4.643, 6.722, 18.547], [3.942, 1.941, 24.957], [0.506, 5.469, 21.148], [3.882, 3.123, 21.381], [3.997, 3.73, 14.226], [9.195, 3.093, 24.523], [0.44, 0.507, 23.424], [5.696, 4.343, 22.938], [0.444, 1.942, 24.952], [6.755, 0.424, 18.132], [0.45, 0.243, 21.28], [7.412, 0.083, 21.228], [9.189, 8.336, 24.517], [9.227, 9.842, 20.783], [3.936, 9.626, 24.893], [7.44, 7.184, 24.945], [9.471, 5.81, 19.113], [9.786, 8.021, 20.582], [4.303, 0.538, 18.408], [8.575, 8.699, 17.127], [7.44, 5.752, 23.418], [2.032, 2.531, 16.015], [3.68, 3.016, 17.069], [4.018, 5.749, 21.232], [5.694, 10.368, 20.102], [9.464, 2.755, 19.948], [2.432, 9.693, 20.908], [3.938, 7.186, 24.944], [3.94, 4.381, 24.89], [0.345, 1.698, 18.857], [3.575, 4.985, 17.51], [0.436, 9.627, 24.889], [3.939, 5.755, 23.418], [8.781, 3.231, 16.273], [5.985, 1.973, 19.975], [7.444, 1.939, 24.959], [3.941, 0.507, 23.43], [0.442, 4.382, 24.886], [2.397, 4.199, 20.829], [5.694, 9.594, 22.94], [2.191, 6.874, 23.12], [5.695, 3.09, 24.525], [2.193, 1.622, 23.136], [0.031, 2.802, 17.156], [5.69, 6.868, 23.128], [2.858, 9.128, 16.605], [2.188, 9.598, 22.934], [9.193, 4.347, 22.935], [2.193, 3.093, 24.521], [5.694, 1.618, 23.143], [5.596, 3.75, 20.747], [8.765, 1.026, 16.183], [9.191, 1.622, 23.139], [7.442, 0.505, 23.431], [1.706, 10.242, 19.167], [5.595, 8.652, 16.802], [4.136, 8.668, 20.239], [2.189, 8.338, 24.514], [9.601, 5.144, 16.236], [5.618, 2.253, 17.843], [0.44, 5.757, 23.413], [7.445, 4.38, 24.893], [9.184, 9.597, 22.938], [9.157, 4.493, 20.649], [9.455, 6.908, 17.244], [0.441, 7.186, 24.94], [10.217, 7.92, 12.424], [1.988, 8.9, 13.864], [1.945, 7.663, 20.491], [2.801, 10.403, 17.786], [2.531, 5.558, 19.215], [7.306, 4.944, 21.091], [6.122, 7.649, 18.117], [7.178, 6.388, 17.276], [0.102, 7.22, 15.246], [9.394, 0.14, 18.852], [6.076, 2.513, 12.931], [1.556, 1.008, 17.214], [6.043, 8.781, 15.113], [0.305, 8.504, 13.954], [0.4, 6.895, 19.82], [4.603, 9.217, 14.282], [10.048, 10.031, 14.329], [2.981, 0.978, 15.062], [5.808, 1.971, 15.788], [5.59, 3.063, 14.49], [3.588, 6.968, 20.003], [8.257, 10.373, 17.469], [8.995, 2.476, 14.216], [1.81, 4.764, 16.363], [6.872, 4.333, 15.014], [0.651, 5.432, 15.027], [8.579, 0.493, 14.363], [6.366, 5.882, 15.691], [0.627, 7.398, 18.135], [5.02, 4.1, 18.831], [9.962, 4.87, 13.788], [7.281, 9.954, 15.007], [3.074, 9.76, 14.936], [6.693, 7.206, 14.604], [4.707, 5.734, 16.089], [7.955, 0.61, 12.709]]}, "structure_after_r2SCAN": {"cell_angstrom": [10.5, 10.5, 30.0], "elements": "O O Si O Si O O O O O Si Si O O O O O O O Si O O Si O O O O O Si O O O O Si O Si O Si O O Si O O O Si O O O Si O Si Si Si Si Si O O O O O O O O O Si Si Si Si O Si O Si O O O Hf O O O O O O O Hf Hf O O O O O Hf Hf O O O O O O Hf Hf O O Hf O Hf O O Hf Hf O Hf Hf O O Hf O Hf O O Hf O O O O O O Hf O Hf O O Hf O O O Hf O Hf Hf O O Hf Hf O O O O Ge O O Ge O O O O O Ge Ge Ge O O O O Ge Ge Ge O O O Ge Ge Ge O O O O Ge O O O", "tags": "111011001000011111000100110010101011101010011011010000000011000001111111212212121112222111212211112111111221122112221222212122221122111211222112111111111111111111111111111111111111", "positions_angstrom": [[1.416, 3.023, 14.126], [0.029, 3.918, 9.405], [2.263, 0.434, 9.298], [2.556, 7.418, 8.51], [0.292, 2.583, 10.352], [2.002, 5.522, 13.884], [2.048, 0.667, 7.683], [3.734, 3.728, 5.75], [1.429, 9.597, 9.65], [0.396, 8.59, 7.466], [4.088, 7.032, 8.16], [5.14, 9.681, 6.631], [4.251, 5.845, 7.072], [2.494, 3.825, 11.824], [7.302, 3.129, 17.561], [8.06, 4.065, 12.141], [0.147, 7.413, 9.713], [0.846, 5.768, 11.464], [7.866, 5.01, 7.361], [4.957, 4.532, 6.434], [5.914, 10.472, 7.832], [8.289, 10.403, 8.972], [1.022, 4.642, 8.323], [4.654, 8.32, 7.37], [7.024, 1.671, 10.508], [6.215, 9.17, 9.986], [7.579, 8.41, 7.661], [7.849, 2.363, 8.1], [9.37, 3.534, 12.951], [9.134, 9.117, 5.589], [10.426, 2.911, 11.897], [1.551, 3.405, 7.412], [7.161, 4.382, 9.713], [1.189, 8.236, 8.814], [5.338, 0.236, 11.898], [10.192, 6.843, 11.146], [4.469, 8.304, 11.437], [7.139, 3.821, 8.18], [3.535, 6.031, 11.447], [9.204, 5.132, 5.218], [2.266, 5.193, 10.97], [6.347, 9.361, 5.555], [3.873, 10.435, 5.958], [2.246, 5.038, 9.349], [4.873, 9.714, 10.75], [7.524, 7.031, 5.474], [6.2, 6.02, 11.589], [1.685, 1.758, 10.069], [2.306, 0.413, 6.1], [3.773, -0.001, 9.819], [7.704, 5.474, 5.812], [7.001, 9.549, 8.656], [0.225, 5.644, 5.605], [2.143, 3.384, 5.87], [7.676, 8.526, 6.036], [5.615, 3.677, 7.651], [6.231, 4.824, 5.406], [2.024, 1.841, 5.366], [5.007, 6.677, 9.409], [9.651, 1.583, 9.929], [0.423, 7.21, 5.149], [0.58, 5.734, 7.199], [1.295, 9.807, 5.434], [1.266, 4.502, 5.041], [0.193, 8.676, 5.874], [4.875, 6.784, 11.017], [7.52, 5.172, 11.074], [8.179, 1.437, 9.394], [8.725, 6.234, 10.9], [6.594, 1.24, 12.01], [6.553, 8.503, 19.363], [2.494, 4.023, 13.439], [9.005, 6.776, 23.012], [1.57, 2.697, 19.591], [7.256, 9.529, 24.786], [5.508, 8.24, 24.406], [3.791, 0.265, 21.176], [2.01, 4.256, 22.822], [4.495, 6.648, 18.449], [3.76, 1.846, 24.844], [0.332, 5.393, 21.044], [3.707, 3.055, 21.267], [3.943, 3.702, 14.121], [9.012, 2.997, 24.41], [0.257, 0.412, 23.311], [5.514, 4.248, 22.825], [0.261, 1.846, 24.839], [6.593, 0.353, 18.042], [0.268, 0.152, 21.164], [7.224, 0.01, 21.131], [9.006, 8.241, 24.404], [9.035, 9.756, 20.682], [3.753, 9.53, 24.78], [7.257, 7.088, 24.832], [9.295, 5.745, 19.003], [9.612, 7.944, 20.468], [4.134, 0.464, 18.297], [8.425, 8.647, 17.03], [7.257, 5.657, 23.306], [1.916, 2.457, 15.943], [3.562, 2.954, 16.971], [3.85, 5.669, 21.124], [5.511, 10.284, 20.009], [9.31, 2.679, 19.885], [2.237, 9.596, 20.797], [3.755, 7.09, 24.832], [3.757, 4.286, 24.778], [0.185, 1.616, 18.777], [3.454, 4.924, 17.409], [0.253, 9.531, 24.776], [3.756, 5.659, 23.306], [8.654, 3.199, 16.222], [5.808, 1.889, 19.884], [7.262, 1.844, 24.847], [3.758, 0.412, 23.318], [0.259, 4.287, 24.773], [2.222, 4.112, 20.719], [5.511, 9.499, 22.827], [2.008, 6.779, 23.008], [5.512, 2.994, 24.412], [2.01, 1.526, 23.024], [-0.119, 2.762, 17.117], [5.507, 6.772, 23.016], [2.704, 9.05, 16.493], [2.005, 9.502, 22.822], [9.01, 4.251, 22.822], [2.01, 2.998, 24.408], [5.511, 1.523, 23.03], [5.427, 3.668, 20.651], [8.644, 0.992, 16.131], [9.008, 1.527, 23.026], [7.259, 0.409, 23.319], [1.544, 10.156, 19.052], [5.452, 8.572, 16.718], [3.957, 8.58, 20.125], [2.006, 8.242, 24.401], [9.488, 5.106, 16.153], [5.482, 2.187, 17.748], [0.257, 5.661, 23.3], [7.262, 4.285, 24.78], [9.002, 9.502, 22.825], [8.979, 4.423, 20.533], [9.315, 6.863, 17.145], [0.258, 7.091, 24.828], [10.105, 7.912, 12.367], [1.88, 8.886, 13.75], [1.771, 7.57, 20.394], [2.634, 10.326, 17.673], [2.378, 5.472, 19.1], [7.135, 4.865, 20.997], [5.976, 7.576, 18.036], [7.046, 6.324, 17.206], [0.018, 7.181, 15.176], [9.218, 0.07, 18.771], [6.055, 2.496, 12.866], [1.38, 0.93, 17.103], [5.942, 8.746, 15.046], [0.206, 8.472, 13.894], [0.227, 6.81, 19.726], [4.501, 9.146, 14.194], [9.928, 9.96, 14.345], [2.906, 0.914, 15.008], [5.717, 1.946, 15.7], [5.524, 3.042, 14.406], [3.417, 6.884, 19.891], [8.096, 10.317, 17.376], [8.93, 2.436, 14.168], [1.684, 4.692, 16.297], [6.787, 4.31, 14.938], [0.564, 5.399, 14.969], [8.486, 0.461, 14.334], [6.249, 5.848, 15.61], [0.478, 7.328, 18.049], [4.892, 4.033, 18.731], [9.916, 4.83, 13.725], [7.135, 9.964, 14.972], [2.978, 9.698, 14.843], [6.612, 7.178, 14.543], [4.592, 5.672, 15.988], [7.904, 0.551, 12.672]]}, "run_times": ["melt and quench of 2 cells with the learned potential PET-MAD, 64 runs (180 atoms): 3,212 to 9,440 s each on 4 vCPUs (AMD EPYC, Intel Xeon).", "r²SCAN relaxation, 128 runs (180 atoms): 86 to 940 s each on 16 vCPUs (AMD EPYC, Intel Xeon).", "HSE06 single point, 4 runs (180 atoms): 495 to 1,134 s each on 16 vCPUs (AMD EPYC)."]}